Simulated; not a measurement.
{"reaction": "SnCl2(OH)2 → SnCl2(OH) + OH", "what": "Loss of OH from dichlorodihydroxotin as a radical, in the gas", "ligands": {"OH": "hydroxo"}, "about": "Each species is calculated as one uncharged molecule in vacuum, in its lowest form found, whatever its form in a real solid, liquid or vapour. Molecules are chosen to fill series, and some have never been made.", "series": ["Loss of OH from MCl2(OH)2 as a radical, in the gas", "Loss of X from SnCl2X2 as a radical, in the gas", "Loss of OH from Sn(OH)2Z2 as a radical, in the gas", "Loss of OH from Sn(OH)ₙCl₄₋ₙ as a radical, in the gas"], "method": {"program": "The DFT code, in Gaussian basis sets, with all electrons and scalar relativity (X2C).", "structures": "Shapes, conformers and spins were searched with the learned potential OrbMol-v2. The lowest few of each spin were then relaxed in PBE0-D3(BJ), which also gave the harmonic vibrations. That used x2c-TZVPPall on C and H, and the energies' basis on other atoms.", "energies": "Single points on those structures, each with a search for lower electronic states, in x2c-TZVPPall (quadruple zeta from K on) with added diffuse functions, and with no counterpoise correction. Open shells are unrestricted, and so is a singlet where that lowers it. Each species has the spin that is lowest in ωB97M-V, which is the main method. ωB97M(2) is a double hybrid.", "CCSD(T)": "On restricted Hartree–Fock orbitals, in x2c-TZVPPall, plus MP2's change on going to x2c-QZVPPall with added diffuse functions. Hf to Hg instead have cc-pwCVTZ-PP and cc-pwCVQZ-PP, with core potentials. The valence is correlated, with any shells just under it, and the rest is frozen. It isn't extrapolated to a complete basis.", "thermal_terms": "An ideal gas at 1 bar, of rigid rotors with PBE0-D3(BJ)'s unscaled harmonic vibrations. The entropy of modes under about 100 cm⁻¹ is damped by Grimme's formula. Only one conformer counts, so entropies and free energies of floppy molecules are rough. All the methods share these terms, and the spin–orbit shift.", "charges_and_bond_orders": "Intrinsic charges and spin populations come from the DFT code's own form of intrinsic atomic orbitals, and bond orders are Wiberg–Mayer indices in similar orbitals.", "spin_orbit_coupling": "Its shift is that of self-consistent two-component PBE0, in a triple-zeta basis with spin–orbit core potentials on heavy atoms. A light degenerate radical has its first-order lowering instead, and a free F, Cl or Br atom has its hydride's shift plus that lowering (an atom's from the DFT code's built-in PBE atom)."}, "check_against_measurements": "This reaction counts as unchecked, as the check had too few cases like it. On 36 measured main-group bond enthalpies (nearly all to H, halogens or alkyls, and none of them to Ga or In), ωB97M-V is off by a mean of 10 kJ/mol (3.1%), and passes the marks that were set beforehand.", "check_of_the_search": "Of 139 random reactions that were searched again, with 2.5 times the effort and other random starts, 0 of 263 species and 2 of 32 saddles came out over 4 kJ/mol lower. The largest fall in a barrier was 41 kJ/mol (13%). The reaction enthalpies moved by a mean of 0.1 kJ/mol (0.04%). That leaves out 1 whose repeat hadn't ended.", "products_less_reactants": {"enthalpy_at_298_K_kJ_per_mol": {"ωB97M-V": 357.7, "PBE0-D3(BJ)": 343.7, "r²SCAN-D4": 342.2, "ωB97M(2)": 367.3, "CCSD(T)": 364.8}, "agreement": "The 5 values agree on its sign. They span 25 kJ/mol, or 7% of ωB97M-V's.", "its_parts_kJ_per_mol": {"ωB97M-V electronic energy": 368.5, "spin–orbit shift": -1.1, "PBE0-D3(BJ) zero-point energy": -13.5, "heating to 298 K": 3.7}, "PBE0-D3(BJ)_entropy_at_298_K_J_per_mol_K": 156, "ωB97M-V_Gibbs_energy_at_1_bar_kJ_per_mol": {"298 K": 311, "500 K": 279, "700 K": 247}, "D3(BJ)_dispersion's_part_of_PBE0's_value_kJ_per_mol": 4.0}, "the_broken_bond_in_PBE0-D3(BJ)": {"ligand": "OH", "distances_Å": {"Sn–O": 1.933}, "bond_order": 0.77, "relaxed_force_constant_N_per_m": 359, "ligand's_intrinsic_charge_e": -0.44, "ligand's_Bader_charge_e": -0.59, "electronic_energy_to_part_the_unrelaxed_fragments_kJ_per_mol": 361, "their_relaxation_afterwards_kJ_per_mol": {"the rest": -8, "the ligand": 0}}, "ceilings_on_the_rate": {"method": "A rough ceiling, as no path was searched: the equilibrium constant, times the rate at which the two products would rejoin if every collision of hard spheres 5 Å across did so, and at most kT/h. A barrier to rejoining, a change of spin or the need to line up makes the real rate lower, perhaps by powers of ten. It's the forward rate alone, in the high-pressure limit, so a small molecule at a reactor's pressure can be far slower, and a surface far faster. The rates aren't checked against measurements, and an error of 10 kJ/mol changes one 8-fold at 300 °C. The methods share their entropies, whose error can be tenfold too, and isn't in the spread.", "200 °C": {"log10_of_the_rate_per_s": {"ωB97M-V": -21.3, "PBE0-D3(BJ)": -19.7, "r²SCAN-D4": -19.6, "ωB97M(2)": -22.4, "CCSD(T)": -22.1}, "spread_across_methods_in_powers_of_ten": 2.8, "in_ωB97M-V": {"set_by": "the products' parting", "ΔH_kJ_per_mol": 357, "log10_of_the_prefactor_of_exp(−ΔH/RT)_per_s": 18.1}}, "300 °C": {"log10_of_the_rate_per_s": {"ωB97M-V": -14.4, "PBE0-D3(BJ)": -13.1, "r²SCAN-D4": -13.0, "ωB97M(2)": -15.3, "CCSD(T)": -15.1}, "spread_across_methods_in_powers_of_ten": 2.3, "in_ωB97M-V": {"set_by": "the products' parting", "ΔH_kJ_per_mol": 357, "log10_of_the_prefactor_of_exp(−ΔH/RT)_per_s": 18.1}}, "400 °C": {"log10_of_the_rate_per_s": {"ωB97M-V": -9.6, "PBE0-D3(BJ)": -8.5, "r²SCAN-D4": -8.4, "ωB97M(2)": -10.4, "CCSD(T)": -10.2}, "spread_across_methods_in_powers_of_ten": 1.9, "in_ωB97M-V": {"set_by": "the products' parting", "ΔH_kJ_per_mol": 356, "log10_of_the_prefactor_of_exp(−ΔH/RT)_per_s": 18.0}}}, "species": [{"species": "SnCl2(OH)2", "name": "dichlorodihydroxotin", "formula": "H2Cl2O2Sn", "spin": "singlet", "starts_relaxed": {"by the learned potential": 32, "by DFT, until clearly higher": 5}, "in_PBE0-D3(BJ)": {"bonds_to_the_centre": [{"ligand": "Cl", "count": 2, "distances_Å": {"Sn–Cl": 2.306}, "bond_order": 0.82, "relaxed_force_constant_N_per_m": 233, "ligand's_intrinsic_charge_e": -0.37}, {"ligand": "OH", "count": 2, "distances_Å": {"Sn–O": 1.932}, "bond_order": 0.78, "relaxed_force_constant_N_per_m": 365, "ligand's_intrinsic_charge_e": -0.44}], "angles_degrees": {"Cl–Sn–Cl": [109], "Cl–Sn–O": [109, 112], "O–Sn–O": [106]}, "centre's_charge_e": {"intrinsic": 1.61, "Bader": 2.28}, "dipole_moment_D": 0.63, "highest_filled_level_eV": -9.53, "orbital_gap_eV": 7.03, "zero_point_energy_kJ_per_mol": 75.4, "entropy_at_298_K_J_per_mol_K": 390, "strongest_harmonic_infrared_bands_[cm⁻¹,km/mol]": [[134, 74], [393, 87], [668, 95], [897, 102], [3893, 191]], "atoms_Å": "Sn 0.000 0.000 0.000; Cl -0.641 2.049 0.841; Cl 2.211 -0.367 0.526; O -1.147 -1.366 0.742; H -1.689 -1.037 1.464; O -0.216 -0.093 -1.919; H 0.553 0.220 -2.399"}}, {"species": "SnCl2(OH)", "name": "dichloro(hydroxo)tin", "formula": "HCl2OSn", "spin": "doublet", "⟨S²⟩_in_ωB97M-V": 0.755, "starts_relaxed": {"by the learned potential": 24, "by DFT, until clearly higher": 3}, "in_PBE0-D3(BJ)": {"bonds_to_the_centre": [{"ligand": "Cl", "count": 1, "distances_Å": {"Sn–Cl": 2.331}, "bond_order": 0.9, "relaxed_force_constant_N_per_m": 204, "ligand's_intrinsic_charge_e": -0.34}, {"ligand": "Cl", "count": 1, "distances_Å": {"Sn–Cl": 2.347}, "bond_order": 0.86, "relaxed_force_constant_N_per_m": 196, "ligand's_intrinsic_charge_e": -0.36}, {"ligand": "OH", "count": 1, "distances_Å": {"Sn–O": 1.963}, "bond_order": 0.82, "relaxed_force_constant_N_per_m": 306, "ligand's_intrinsic_charge_e": -0.43}], "angles_degrees": {"Cl–Sn–Cl": [110], "Cl–Sn–O": [104, 107]}, "centre's_charge_e": {"intrinsic": 1.13, "Bader": 1.66}, "centre's_intrinsic_spin_population": 0.58, "dipole_moment_D": 2.43, "highest_filled_level_eV": -7.48, "orbital_gap_eV": 2.75, "zero_point_energy_kJ_per_mol": 39.5, "entropy_at_298_K_J_per_mol_K": 363, "strongest_harmonic_infrared_bands_[cm⁻¹,km/mol]": [[222, 75], [364, 75], [604, 74], [838, 70], [3872, 101]], "atoms_Å": "Sn 0.000 0.000 0.000; Cl 1.141 -1.931 0.634; Cl 1.398 1.866 0.268; O -1.434 0.174 1.329; H -1.717 1.085 1.450"}}, {"species": "OH", "name": "hydroxyl radical", "formula": "HO", "smiles": "[OH]", "spin": "doublet", "⟨S²⟩_in_ωB97M-V": 0.753}], "run_times": ["search over shapes, conformers and spins, with the learned potential OrbMol-v2, 3 runs (2 to 7 atoms): 14 to 41 s each on 4 vCPUs (AMD EPYC, Intel Xeon).", "PBE0-D3(BJ) relaxations and vibrations, in the DFT code, 3 runs (2 to 7 atoms): 5 to 425 s each on 4 vCPUs (AMD EPYC).", "single points in four functionals, with PBE0's charges and bond orders, in the DFT code, 3 runs (2 to 7 atoms): 8 to 90 s each on 4 vCPUs (AMD EPYC).", "PBE0 single points without and with spin–orbit coupling, in the DFT code, 3 runs (2 to 7 atoms): 4 to 28 s each on 4 vCPUs (AMD EPYC).", "CCSD(T) in a triple-zeta basis, and MP2 in a quadruple-zeta one, in the DFT code, 2 runs (5 to 7 atoms): 62 to 95 s each on 8 vCPUs (AMD EPYC).", "CCSD(T) in a triple-zeta basis, and MP2 in a quadruple-zeta one, in the DFT code (2 atoms): 3 s on 4 vCPUs (AMD EPYC).", "PBE0-D3(BJ) single points of the two unrelaxed fragments, in the DFT code (5 atoms): 9 s on 4 vCPUs (AMD EPYC)."]}